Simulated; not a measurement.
{"formula": "Cs2PdPt3O6", "space_group": "R-3m", "property": "refractive index and optical absorption", "method": {"name": "r²SCAN with spin–orbit coupling, by independent particles, with the shift that would give HSE06's gap without the coupling, and without excitons, local fields or phonons", "program": "dft", "known_error": "In our tests it missed 15 measured gaps of compounds of Tl, Pb or Bi by 0.4 eV on average, mostly too low, and eight refractive indices were 4% too high."}, "notes": ["Each transition is smeared by 0.1 eV, which limits how well an onset is placed.", "The onsets share the error of HSE06's gap. We have no test on such crystals, and in our tests on nine compounds of Pd, Pt or Ir without moments, none an oxide, fluoride or chloride, HSE06 missed the measured gap by 0.3 eV on average, either way.", "The remaining notes are on the crystal's structure and ground state.", "With spin–orbit coupling a gap in r²SCAN is usually too narrow, so it needn't be nearer the real one than the gap without."], "caution": "Some of these results are doubtful; see the notes after them.", "values": {"refractive_index_at_long_wavelengths": 2.6, "electronic_permittivity": 6.75, "refractive_index_at_589_nm": 2.27, "refractive_index_at_589_nm_by_polarisation": {"across c": 2.35, "along c": 2.09}, "birefringence_at_long_wavelengths": 0.746, "birefringence_at_589_nm": 0.263, "abbe_number": null, "onset_of_direct_absorption_at_1_per_μm_eV": 1.36, "onset_above_band_gap_eV": 0.47, "onset_of_direct_absorption_at_10_per_μm_eV": 1.44, "direct_absorption_at_589_nm_per_μm": 4.7, "efficiency_of_an_ideal_solar_cell_0.5_μm_thick_by_direct_absorption_percent": 18.6}, "structure": {"cell": {"a": 6.264, "c": 19.402}, "sites": [["Cs", "6c", 0, 0, 0.1791], ["Pd", "3a", 0, 0, 0], ["Pt", "9e", 0.5, 0, 0], ["O", "18h", 0.1652, 0.8348, 0.6174]], "relaxed_in": "r²SCAN", "starting_structure": "a calculated one, made by putting other elements into a structure from the Materials Project or the Crystallography Open Database and relaxing it with the learned potential PET-OMat"}, "ground_state": {"method": "r²SCAN", "program": "dft", "energy_above_hull_meV_per_atom": 66, "magnetic_order": "none"}, "notes_on_the_results": {"notes": ["Every transition is moved up by 0.84 eV, which without the coupling would make the least direct gap 1.44 eV, as in HSE06. The coupling narrows r²SCAN's least direct gap by 0.08 eV, to 0.52 eV, which the shift makes 1.36 eV. It narrows r²SCAN's band gap by 0.25 eV, and the same change turns the 1.13 eV in HSE06 into 0.89 eV.", "The absorption at 589 nm is rough: near that height above the edge, a sum on this k-mesh without the coupling is up to 90% off the converged absorption. The absorption that is given below without the coupling is the converged one.", "Some polarisation reaches 1 per μm at 1.36 eV, and at 1.61 eV all of them do, a spread of 0.25 eV. By axis, it is first reached at 1.36 eV across c and 1.61 eV along c.", "Up to 8 eV, the mean ε₂, smoothed by 0.1 eV, has peaks of 4.8 at 1.6 eV, 3.7 at 2.9 eV, 7.3 at 4.8 eV and 5.0 at 7.5 eV.", "Light of 589 nm lies above the direct gap, so the index there is the real part of a complex one, which we haven't tested and which can change fast with the wavelength. The mean index rises by 0.3919 from 656 to 486 nm, for an Abbe number of 3.3, which doesn't count, since the crystal absorbs at or near those wavelengths.", "Sunlight (AM1.5G) offers 52.1 mA/cm² above the band gap of 0.89 eV, of which a film 500 nm thick on a mirror, with no reflection at its front, absorbs 34.3 by direct transitions. With only the radiative loss of a perfect absorber with that gap, a film's efficiency would be 18.6%. With so indirect a gap a real film also absorbs with a phonon's help, as silicon does, and could be far more efficient. That is as uncertain as the absorption near the edge.", "Without the coupling, by the same functional and shift, absorption would reach 1 per μm at 1.45 eV, which is 0.32 eV above its band gap of 1.13 eV; the spread between polarisations would be 0.29 eV; at 589 nm the absorption would be 10 per μm and the index 2.06; a film's efficiency would be 23.3%.", "The shift exceeds the unshifted direct gap with the coupling, so the strength of the absorption near the edge is uncertain.", "HSE06's own gap with the coupling is 0.78 eV, where this spectrum takes 0.89.", "The remaining notes are on the crystal's structure and ground state.", "In r²SCAN, a gap as narrow as this crystal's is often half the real one, or less."]}, "run_times": {"this_property": ["r²SCAN single point (12 atoms, 50 k-points): 7 s on 4 vCPUs (Intel Xeon).", "HSE06 single point with band energies (12 atoms, 108 k-points, bands at 3 k-points): 37 s on 16 vCPUs (Intel Xeon).", "r²SCAN+SOC single point with band energies (12 atoms, 108 k-points, with a search for the band edges over many further k-points): 16 s on 16 vCPUs (Intel Xeon).", "r²SCAN+SOC ground state and band symmetries (12 atoms, 4×4×4 k-mesh): 33 s on 16 vCPUs (Intel Xeon).", "r²SCAN+SOC single point with independent-particle optics (12 atoms, 196 k-points, 5,292-point k-mesh for the optics, 254 bands): 17 min on 16 vCPUs (Intel Xeon).", "r²SCAN single point with independent-particle optics (12 atoms, 196 k-points, 5,292-point k-mesh for the optics, 127 bands): 95 s on 16 vCPUs (Intel Xeon).", "r²SCAN single point with independent-particle optics (12 atoms, 196 k-points, 127 bands, k·p interpolation between the k-points): 72 s on 4 vCPUs (Intel Xeon).", "Together these used 5.5 vCPU-hours."]}}